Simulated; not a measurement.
{"formula": "Ca3Mg2Ni7", "space_group": "R-3m", "property": "optical response and colour of a metal", "method": {"name": "r²SCAN", "program": "dft", "known_error": "In our tests on 21 metals, its reflectance near 633 nm missed the measured one by 4 percentage points in the median, but by 19 to 28 in copper, TiN and AuAl₂, and in an earlier test by 38 in VN."}, "notes": ["The spectrum is that of independent particles, without local fields or spin–orbit coupling. The free electrons' damping isn't calculated, but taken as 0.1 eV. The transitions between bands are smeared by 0.1 eV, and their lifetimes, which would smooth peaks and dips, are left out.", "A reflectance is a flat surface's at normal incidence, and the colour is that of its mirror reflection in daylight. They and ε are means over polarisations. The film is free-standing and has that mean ε, and the sunlight is AM1.5G. The sphere is far smaller than the wavelength, and a value for a range is a mean over photon energy. The dip is the lowest clear local minimum from 390 to 750 nm, and its place is only rough.", "The lowest plasmon is taken as the first energy at which ε₁ rises through zero with an ε₂ under 2, or under 5 if that zero is sharp. The strongest peak of energy loss can lie far higher. Over 8 eV ε₁ often grazes zero, so the plasmon can be many eV wide, and another zero could have counted. Its energy hasn't been tested against measurement."], "values": {"unscreened_plasma_energy_of_free_electrons_eV": 2.66, "least_unscreened_plasma_energy_over_polarisations_eV": 2.33, "polarisation_of_plasmon_and_onset": "across c", "lowest_plasmon_eV": 10.38, "interband_onset_eV": null, "reflectance_percent": {"450 nm": 47, "550 nm": 57, "633 nm": 60, "650 nm": 60}, "permittivity_at_633_nm": {"ε1": -6.8, "ε2": 16}, "dip_in_reflectance": {"wavelength_nm": 420, "reflectance_percent": 43}, "interband_ε2": {"0.5 eV": 80, "0.75 eV": 54, "1 eV": 52, "1.25 eV": 32, "1.5 eV": 23, "2 eV": 15, "3 eV": 10, "5 eV": 3.4}, "plasmonic_quality_−ε1/ε2_at_633_nm": 0.42, "colour_CIELAB": {"L*": 80, "a*": -1, "b*": 10, "C*": 10}, "sunlight_absorbed_by_an_opaque_piece_percent": 38, "daylight_through_a_10_nm_film_percent": 31, "width_of_hyperbolic_range_eV": 0.0, "absorption_of_a_small_sphere_in_water_um2_per_um3": {"400 to 700 nm": 22, "700 to 1350 nm": 5.0}, "mean_interband_ε2_from_800_to_2500_nm": 45}, "structure": {"cell": {"a": 5.194, "c": 24.132}, "sites": [["Ca", "3a", 0, 0, 0], ["Ca", "6c", 0, 0, 0.1394], ["Mg", "6c", 0, 0, 0.3332], ["Ni", "3b", 0, 0, 0.5], ["Ni", "18h", 0.1652, 0.8348, 0.4195]], "relaxed_in": "r²SCAN", "starting_structure": "a calculated one from the Alexandria database"}, "ground_state": {"method": "r²SCAN", "program": "dft", "energy_above_hull_meV_per_atom": 68, "magnetic_order": "none"}, "notes_on_the_results": {"notes": ["The free electrons' plasma energy is 2.66 eV (2.8 across c and 2.3 along c). The plasmon is given for light polarised across c, where the crystal conducts best. With the transitions between bands, the lowest plasmon lies at 10.38 eV, where that polarisation's ε₁ rises through zero and ε₂, with the free electrons' part, is 1.1.", "For light polarised across c, the ε₂ of the transitions between bands is already over 1 at 0.3 eV, the lowest energy that is looked at, so no onset is given. A clear window, in which it stays under 1 just above the plasmon, is looked for only where the plasmon lies under 5 eV.", "At 633 nm, depending on the polarisation, it reflects 58% across c and 63% along c, a contrast of 6 points by the unrounded values.", "The absorption of a small sphere of it in water has no strong, clear peak between 0.5 and 5 eV, but rises to 154 μm² per μm³ by 5 eV. The sphere's plasmon needs ε₁ near −3.5 and a small ε₂.", "From 0.73 eV to 0.93 eV, ε₁ is negative for one polarisation and positive for another, and that is the widest of several such stretches. But to count as hyperbolic it has to be larger in size than ε₂ in both, and no such range is 0.05 eV wide. Within that stretch it comes nearest at 0.87 eV, where ε is −5.1 + 53i across c and 5.4 + 62i along c."]}, "run_times": {"this_property": ["r²SCAN single point with independent-particle optics (12 atoms, 338 k-points, 169-point k-mesh for the optics, 196 bands, k·p interpolation between the k-points): 3.2 min on 4 vCPUs (Intel Xeon)."]}}